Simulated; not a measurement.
{"formula": "ReTeS", "space_group": "F-43m", "property": "Seebeck coefficient against doping and temperature", "of": {"carriers": "holes"}, "method": {"name": "Boltzmann equation at a constant relaxation time, on r²SCAN's bands with spin–orbit coupling", "program": "The DFT code and BoltzTraP2 26.3.1", "known_error": "In our tests on six undoped semimetals at 300 K, it had the wrong sign in four, and missed the measured coefficients by 9 to 177 μV/K. In later tests with the DFT code on ScAs and WSi₂, whose bands overlap by over 1 eV, it had the right signs, and missed their small coefficients by up to 7 μV/K. In our tests on 18 doped crystals with gaps under 1 eV in r²SCAN, it missed 76 measured coefficients by 24 μV/K in the median, and nine in ten by under 100."}, "notes": ["BoltzTraP2 interpolated the bands from 55 k-points that symmetry leaves distinct, and misses further points near the edges by about 3 meV.", "The undoped values hang on the gap, and the coefficient above all on the assumption that electrons and holes have the same relaxation time.", "Each mass is that of one parabolic band with as many holes and the same conductivity or Seebeck coefficient. Those are of the holes alone, and count the undoped crystal's own among them.", "While one sign of carrier conducts, the coefficient depends on how the relaxation time changes with energy, and not on its length. The second set of values has scattering in proportion to the density of states, which in doped crystals missed measurements by more, nearly always falling short, and sometimes had the wrong sign.", "The highest power factor is sought among the dopings of 10¹⁷ to 10²¹ per cm³ that give the coefficient the carriers' own sign, and leave the Fermi level within 0.5 eV of the gap.", "Doping only moves the Fermi level in the static crystal's bands, which is crude at 10²¹ per cm³. Phonon drag and polarons are left out, and whether the crystal can be so doped or so heated isn't calculated.", "The remaining notes are on the crystal's structure and ground state.", "With spin–orbit coupling a gap in r²SCAN is usually too narrow, so it needn't be nearer the real one than the gap without."], "caution": "Some of these results are doubtful; see the notes after them.", "structure": {"cell": {"a": 10.136}, "sites": [["Re", "16e", 0.0973, 0.0973, 0.0973], ["Te", "16e", 0.3723, 0.3723, 0.3723], ["S", "16e", 0.8716, 0.8716, 0.8716]], "relaxed_in": "r²SCAN", "starting_structure": "a measured one from the Crystallography Open Database"}, "values": {"net_doping_per_cm3": [1e+18, 1e+19, 1e+20, 1e+21], "seebeck_coefficient_microvolt_per_K": {"300 K": [128, 216, 78, null], "600 K": [99, 133, 134, null], "900 K": [123, 128, 145, 66]}, "seebeck_coefficient_with_scattering_by_density_of_states_microvolt_per_K": {"300 K": [203, 179, 49, null], "600 K": [156, 158, 92, null], "900 K": [138, 136, 109, 10]}, "conductivity_over_relaxation_time_1e18_per_ohm_m_s": {"300 K": [0.23, 0.78, 7.1, null], "600 K": [1.8, 2.0, 7.0, null], "900 K": [5.1, 5.3, 8.4, 50]}, "undoped_seebeck_coefficient_microvolt_per_K": {"300 K": 42, "600 K": 95, "900 K": 122}, "undoped_seebeck_coefficient_with_scattering_by_density_of_states_microvolt_per_K": {"300 K": 164, "600 K": 155, "900 K": 138}, "undoped_conductivity_over_relaxation_time_1e18_per_ohm_m_s": {"300 K": 0.2, "600 K": 1.8, "900 K": 5.1}, "undoped_carriers_of_each_sign_per_cm3": {"300 K": 1.6e+18, "600 K": 1.8e+19, "900 K": 6.3e+19}, "fermi_level_below_the_valence_band_top_eV": {"300 K": [-0.04, 0.0, 0.13, null], "600 K": [-0.02, -0.01, 0.11, null], "900 K": [0.03, 0.03, 0.1, 0.49]}, "conductivity_mass_in_electron_masses": {"300 K": [0.37, 0.38, 0.39, null], "600 K": [0.39, 0.39, 0.41, null], "900 K": [0.42, 0.42, 0.43, 0.57]}, "seebeck_mass_in_electron_masses": {"300 K": [0.58, 0.57, 0.58, null], "600 K": [0.58, 0.58, 0.59, null], "900 K": [0.6, 0.6, 0.61, 0.75]}, "highest_power_factor_over_relaxation_time_1e10_W_per_m_K2_s": {"300 K": 4.8, "600 K": 13, "900 K": 23}, "doping_at_that_power_factor_per_cm3": {"300 K": 4e+19, "600 K": 1e+20, "900 K": 3e+20}, "seebeck_coefficient_at_that_power_factor_microvolt_per_K": {"300 K": 128, "600 K": 117, "900 K": 106}, "gap_of_these_bands_eV": 0.12}, "ground_state": {"method": "r²SCAN", "program": "dft", "energy_above_hull_meV_per_atom": 0, "magnetic_order": "none"}, "notes_on_the_results": {"notes": ["The undoped crystal's own electrons and holes change the coefficient by 10 μV/K or more up to 10¹⁹ per cm³ at 300 K, up to 10¹⁹ at 600 K and up to 10²⁰ at 900 K, and the second set's often at heavier doping and lower temperature too. Those values hang on the gap, and on giving electrons and holes the same relaxation time. r²SCAN usually makes a gap too narrow. HSE06 gives these bands a gap of 0.43 eV.", "The bands have a gap of 0.12 eV, against a gap of 0.24 eV without spin–orbit coupling. A narrow gap or an overlap can change much with the method, and these results with it.", "Within 0.3 eV of their top, the valence bands have maxima at Γ (one valley, shared by 2 bands).", "A null Seebeck coefficient at one doping is where the Fermi level would lie over 0.5 eV beyond the gap, which wasn't calculated.", "The remaining notes are on the crystal's structure and ground state.", "In r²SCAN, a gap as narrow as this crystal's is often half the real one, or less."]}, "run_times": {"this_property": ["r²SCAN+SOC single point with band energies, 3 runs (12 atoms, 4×4×4 k-mesh): from 14 s (bands at 16 k-points) to 36 s (bands at 62 k-points) on 16 vCPUs (AMD EPYC), summing to 66 s.", "BoltzTraP2, band interpolation and Boltzmann transport (12 atoms, 20 bands, 55 irreducible k-points): 8 s on 4 vCPUs (Intel Xeon).", "BoltzTraP2, band interpolation and search for valleys (12 atoms, 20 bands, 55 irreducible k-points): 2 s on 4 vCPUs (Intel Xeon).", "Together these used 18 vCPU-minutes."]}}